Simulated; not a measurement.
{"property": "binding of a point defect to a dislocation", "host": "SiC", "host_structure": "zinc-blende", "dislocation": "30° Shockley partial", "burgers_vector": "1/6⟨112⟩, 1.78 Å long", "line": "⟨110⟩", "glide_plane": "{111}", "core": "Si core", "form": "glide set, with its core atoms paired along the line", "defect": "V in place of Si", "series": ["Substitutes for Si, and its vacancy, at the 30° Shockley partial (Si core) in 3C-SiC, by defect", "V in place of Si at the dislocations of 3C-SiC, by dislocation"], "definition": "The defect's energy in the perfect crystal less that at its best place found at the core, each over the same cell without it, so that a positive value means attraction. The defect is defined by the atoms added and removed, and may take any shape. The main value has the Fermi level at the middle of each method's own gap, and on each side the charge that HSE06 makes stable there, among those found. The cores' own bands keep their filling.", "cell": "A periodic cell of 576 atoms, 12.3 Å long along the line, has two straight dislocations of opposite sign, joined by a ribbon of intrinsic stacking fault. Each lies 15 Å from the nearest other, and the cell was strained to cancel its mean stress, except along the line. The two cores are chemically unlike. One dislocation takes the defect.", "method": "Plane-wave PAW DFT in our DFT code, at 0 K, with no vibrations or spin–orbit coupling. Every run has a cutoff of 330 eV (the middle of its fade, and below the program's default for many elements) and Gaussian smearing of 0.01 eV. r²SCAN relaxed the structures, at its own lattice. The values in HSE06 and a dielectric-dependent r²SCAN hybrid (15.3% exact exchange, which is 1/ε∞ in r²SCAN) are single points on those. Each supercell's energy follows our DFT code's search for lower electronic states, magnetic ones included. The reference is a perfect supercell of 576 atoms with the same length along the line. Forces are under 0.02 eV/Å, at the k-point (¼, ¼, ¼). Charged cells have Kumagai and Oba's correction, with r²SCAN's static permittivity (a mean of 9.8), and the two cells are aligned by the potential at the atoms farthest from the cores. A charge counts only where our own test finds its carriers bound to the defect, and not spread through the cell or along a core. A carrier that only a hybrid's own relaxation would trap is missed.", "search": "At the core the learned potential PET-OMat made 62 relaxations, from unlike sites and from random leaps. At each charge of the main search another learned potential relaxed 42 starts. DFT relaxed 16 structures: the lowest of those and some sites picked for their strain or bonding, and at other charges its own lowest. The perfect crystal was searched likewise, with 3 in DFT.", "known_errors": "This kind of calculation missed its small check against measurements. In Si, r²SCAN binds neutral O 44% and neutral B 90% more strongly than measured, and neutral Au 53% more weakly, though measurements average over sites. A weaker check of sites, mostly against images of nitride alloys, passed with 9 of 10: in eight cases in GaN, AlN and diamond (four from one experiment) r²SCAN puts the solute on the observed side of the core, as its size alone would, and in GaN it picks the dislocation that gathers more Al, but not the one that gathers more Mg. Binding energies in other hosts, and the charge levels, are unchecked. In 15 repeats, a cell with 1.8 times the atoms changed r²SCAN's binding by 0.025 eV (3%) on average, and by up to 0.08 eV (20%) for a charged dopant in GaAs. In 5, a longer line changed it by 0.016 eV (1%) on average. In 29 random cases, two searches from different seeds, one twice as wide and neither with exchanges of atoms, gave main values within 0.05 eV in 25. For a vacancy and an interstitial in SiC they differed by 0.6 and 0.7 eV (19 and 66%). In 6 cases the energy at some charge differed by over 0.1 eV, so the other charges and the levels are less sure. On 67 bindings in 14 semiconductors, r²SCAN in VASP differed by 0.024 eV (2%) on average, and at most by 0.18 eV (43%), for Cu in InP. That leaves out five in which VASP ended in another spin state, and those in which it gave no value. In 58 tests of r²SCAN, PBEsol and RPBE on small cells, these settings gave forces within 0.5% of those at 600 eV with the default cores.", "charge": {"at_the_core": 0, "in_the_perfect_crystal": 1}, "binding_energy_eV": {"r²SCAN": 0.46, "HSE06": 0.61, "dielectric-dependent r²SCAN hybrid": 0.69}, "agreement": "All find attraction. They span 0.23 eV, or 39% of their mean size.", "by_charge": {"+2": {"r²SCAN at the core": "4 C at 1.92–2.01 Å, 1.0 μB, but not stable while the clean core is neutral, so the core itself may hold these carriers", "r²SCAN in the perfect crystal": "not calculated"}, "+1": {"r²SCAN at the core": "4 C at 1.92–2.00 Å, 0.0 μB", "r²SCAN in the perfect crystal": "4 C at 1.92 Å, 0.0 μB", "binding_eV": {"r²SCAN": 0.46, "HSE06": 0.4}}, "0": {"r²SCAN at the core": "4 C at 1.99–2.03 Å, 1.0 μB", "r²SCAN in the perfect crystal": "4 C at 1.97 Å, 1.0 μB", "binding_eV": {"r²SCAN": 0.66, "HSE06": 0.66}}, "−1": {"r²SCAN at the core": "4 C at 2.04–2.08 Å, 2.0 μB", "r²SCAN in the perfect crystal": "4 C at 2.01–2.02 Å, 2.0 μB, and metastable, as freeing carriers to a band gains 0.12 eV"}}, "charge_levels": {"about": "Transitions between the charges that count, in eV above the perfect crystal's valence edge, so with no shallow, hydrogen-like ones. HSE06 has only the charges that r²SCAN makes stable in or near its gap, at the core or in the crystal. The core's are given only within the window in which the clean core stays neutral, as judged by the clean array's bands and by opening a bond to trap two carriers.", "r²SCAN": {"crystal's_gap": 1.72, "in_the_perfect_crystal": {"+1/0": 1.07}, "window": [0.49, 1.72], "at_the_core": {"+1/0": 0.86}, "binding_eV_with_the_Fermi_level_at_the_window's_ends": [0.46, 0.66]}, "HSE06": {"crystal's_gap": 2.23, "in_the_perfect_crystal": {"+1/0": 1.16, "0/−1": 2.08}, "window": [0.77, 2.23], "at_the_core": {"+1/0": 0.9, "0/−1": 1.95}, "binding_eV_with_the_Fermi_level_at_the_window's_ends": [0.4, 0.79]}}, "by_place": {"about": "r²SCAN's binding at each unlike place that it relaxed, with the charge 0 there and in the perfect crystal.", "columns": ["x from the core's middle (Å)", "y", "the clean site's volume (% over the crystal's)", "nearest atoms", "binding (eV)"], "rows": [[1.4, -2.1, 5.8, "4 C at 1.99–2.03 Å", 0.66], [2.5, 0.3, -2.1, "4 C at 1.96–2.04 Å", 0.6], [2.5, 0.4, 0.1, "4 C at 1.96–2.01 Å", 0.44], [-0.7, 2.9, -4.6, "4 C at 1.93–1.99 Å", 0.26], [0.0, 0.5, 11.9, "3 C at 1.88–1.97 Å", 0.24], [0.2, 0.5, 11.1, "3 C at 1.88–1.96 Å", 0.23], [-7.9, 7.9, 0.1, "4 C at 1.96–1.97 Å", 0.0, "between the dislocations"]]}, "structures_in_r²SCAN": {"about": "Of the main states. Atoms are given in Å from the guest, with z along the line, and at the core y normal to {111}. The crystal's nearest neighbours are 1.89 Å apart. A Löwdin charge depends on its basis, and suits only a comparison of the two places.", "clean_core": {"period_ang": 6.16, "in_6.16_ang_of_line": {"rings_of_3_4_5_or_7_atoms": {"5": 3}, "atoms_without_their_four_usual_neighbours": {"Si bonded to 3 C and 1 Si": 2}}, "shortest_and_longest_bonds_ang": {"Si–C": [1.84, 2.0], "Si–Si": [2.37, 2.37]}, "least_and_greatest_bond_angle_deg": [91, 124]}, "at_the_core": {"ang_from_the_core's_middle": 2.5, "side": "away from the extra half-plane (stretched)", "clean_site's_Voronoi_volume_percent_over_the_crystal's": 5.8, "clean_site's_neighbours": {"C": 4}, "electron's_potential_energy_at_the_clean_site_over_the_far_atoms'_eV": -0.3, "nearest_atoms": "4 C at 1.99–2.03 Å", "ang_off_its_site": 0.05, "host_atoms_that_moved_over_0.3_bonds": 0, "Lowdin_charge_e": 1.14, "moment_added_to_the_cell_muB": 1.0, "guest's_Hirshfeld_moment_muB": 0.94, "atoms": ["V 0.00 0.00 0.00", "C 0.23 1.94 0.36", "C 0.97 -0.73 -1.58", "C 1.02 -0.67 1.58", "C -1.89 -0.64 -0.39", "Si 1.15 2.48 -1.19", "Si -2.78 -0.01 1.11", "Si 0.92 -2.56 1.44", "Si 0.08 -0.02 3.08", "Si 0.06 -0.04 -3.09", "Si 2.77 -0.06 -1.45", "Si -1.81 -2.54 -0.29", "Si -1.38 2.69 0.97", "Si 0.92 -2.60 -1.63", "Si 2.80 -0.05 1.63", "C -1.77 -0.59 2.74", "C 0.31 1.83 -2.75", "Si 1.21 2.51 1.88"]}, "in_the_perfect_crystal": {"nearest_atoms": "4 C at 1.92 Å", "ang_off_its_site": 0.0, "host_atoms_that_moved_over_0.3_bonds": 0, "Lowdin_charge_e": 1.18, "moment_added_to_the_cell_muB": 0.0, "charge_correction_eV": 0.11, "atoms": ["V 0.00 0.00 0.00", "C 0.00 1.92 0.00", "C -1.81 -0.64 0.00", "C 0.91 -0.64 1.57", "C 0.91 -0.64 -1.57", "Si -0.02 0.01 3.10", "Si -0.02 0.01 -3.10", "Si 0.89 -2.55 1.54", "Si 2.70 0.01 -1.54", "Si 2.70 0.01 1.54", "Si 0.89 -2.55 -1.54", "Si -2.68 0.01 1.56", "Si -0.90 2.53 1.56", "Si -0.90 2.53 -1.56", "Si -1.78 -2.55 0.00", "Si -2.68 0.01 -1.56", "Si 1.81 2.53 0.00"]}}, "run_times": ["r²SCAN relaxation of the host alone in the dipole's cell, with a search for lower electronic states, in our DFT code (576 atoms): 290 s on 16 vCPUs (AMD EPYC).", "a search of a defect's sites and shapes, with the learned potential PET-OMat, 2 runs (576 atoms): 191 to 195 s each on 16 vCPUs (AMD EPYC).", "r²SCAN relaxation of the defect in the dipole's cell, with a search for lower electronic states, in our DFT code, 16 runs (576 atoms): 29 to 55 s each on one H100.", "relaxations with a learned potential, and not DFT, 7 runs (576 atoms): 3 to 12 s each on one shared H100.", "HSE06 single point of the defect in the dipole's cell, with a search for lower electronic states, in our DFT code, 4 runs (576 atoms): 37 to 65 s each on one H100.", "HSE06 single point of the host alone in the dipole's cell, with a search for lower electronic states, in our DFT code (576 atoms): 27 s on one H200.", "r²SCAN relaxation of carriers that the clean core traps, in the dipole's cell, with a search for lower electronic states, in our DFT code, 2 runs (576 atoms): 298 to 303 s each on 16 vCPUs (AMD EPYC).", "HSE06 single point of carriers that the clean core traps, in the dipole's cell, with a search for lower electronic states, in our DFT code (576 atoms): 28 s on one H200.", "dielectric-dependent r²SCAN hybrid single point of the defect in the dipole's cell, with a search for lower electronic states, in our DFT code (576 atoms): 83 s on one H100.", "dielectric-dependent r²SCAN hybrid single point of the host alone in the dipole's cell, with a search for lower electronic states, in our DFT code (576 atoms): 38 s on one H200.", "r²SCAN relaxation of the host alone in the perfect supercell, with a search for lower electronic states, in our DFT code (576 atoms): 245 s on 16 vCPUs (AMD EPYC).", "r²SCAN relaxation of the defect in the perfect supercell, with a search for lower electronic states, in our DFT code, 3 runs (576 atoms): 24 to 45 s each on one H100.", "HSE06 single point of the defect in the perfect supercell, with a search for lower electronic states, in our DFT code, 3 runs (576 atoms): 36 to 106 s each on one H100.", "HSE06 single point of the host alone in the perfect supercell, with a search for lower electronic states, in our DFT code (576 atoms): 29 s on one H200.", "dielectric-dependent r²SCAN hybrid single point of the defect in the perfect supercell, with a search for lower electronic states, in our DFT code (576 atoms): 45 s on one H100.", "dielectric-dependent r²SCAN hybrid single point of the host alone in the perfect supercell, with a search for lower electronic states, in our DFT code (576 atoms): 36 s on one H200."]}